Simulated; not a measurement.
{"formula": "CsGdZnTe3", "space_group": "Cmcm", "property": "the band gap in LAK, TASK, mTASK or HLE17, semilocal stand-ins for a hybrid", "method": {"name": "a meta-GGA made for gaps, starting from the crystal as relaxed in r²SCAN+rVV10", "program": "VASP 6.6.1", "settings": {"functional": "mTASK"}, "in_general": "Each meta-GGA is self-consistent on the ground state's structure and magnetic order, without spin–orbit coupling. In our tests against measured gaps, mean errors for s–p semiconductors and wide-gap insulators were: TASK +0.1 and −0.5 eV, mTASK +0.4 and +0.5, LAK −0.2 and −2.4, HLE17 −0.3 and −1.7, and r²SCAN −0.6 and −2.5. All were low for oxides with empty d shells, and TASK averaged −0.7 in oxides and fluorides. VASP gives the levels, and our own scripts find the band edges. Any check in GPAW calls Libxc through a wrapper of our own for LAK and HLE17, and makes some of its PAW files afresh."}, "structure": {"cell": {"a": 4.413, "b": 16.711, "c": 11.714}, "sites": [["Cs", "4c", 0, 0.2563, 0.25], ["Gd", "4a", 0, 0, 0], ["Zn", "4c", 0, 0.5403, 0.25], ["Te", "4c", 0, 0.9419, 0.25], ["Te", "8f", 0, 0.376, 0.5592]], "relaxed_in": "r²SCAN+rVV10", "starting_structure": "a measured one from the Crystallography Open Database"}, "values": {"band_gap_in_mTASK_in_eV": null, "excess_of_the_least_direct_gap_over_the_band_gap_in_mTASK_in_eV": null}, "notes_on_the_results": {"notes": ["Band gap in mTASK, by VASP, on the structure and in the magnetic order that r²SCAN+rVV10 gave: not settled, since the electrons did not reach self-consistency. VASP's last run ended with a residual of 0.0274 in the density, where under 0.02 is needed."]}, "run_times": {"this_calculation": ["VASP, mTASK ground state and band-edge search, including its r²SCAN start, with its SCF unconverged (24 atoms, 12 k-points, spin-polarised): 2.7 h on 16 vCPUs (Intel Xeon)."]}}